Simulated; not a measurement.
{"formula": "Rb4Cl3F", "space_group": "Cmmm", "property": "electric field gradients and quadrupole couplings", "method": {"name": "r²SCAN+rVV10", "program": "dft", "known_error": "In our tests on 74 crystals, 83 quadrupole couplings of various elements lay typically 10% from the measured ones, and within 25% four times in five, though small ones can be far off."}, "notes": ["The gradients are for atoms at rest. Vzz is the tensor's principal value of largest size. A coupling is the size of eQVzz/h, for the isotope's tabulated quadrupole moment Q (Stone, IAEA, INDC(NDS)-0833, 2021). A site's number counts its element's sites in the structure's order.", "The remaining notes are on the crystal's structure and ground state.", "The gap of a halide in r²SCAN+rVV10 is typically 25 to 35% too narrow, by our tests."], "caution": "Some of these results are doubtful; see the notes after them.", "values": {"sites": {"Rb1": {"Vzz_1e21_V_per_m2": -1.53, "asymmetry": 0.44, "isotope": "87Rb", "quadrupole_coupling_size_MHz": 4.95, "highest_NQR_line_MHz": 2.55}, "Rb2": {"Vzz_1e21_V_per_m2": 1.16, "asymmetry": 0.33, "isotope": "87Rb", "quadrupole_coupling_size_MHz": 3.76, "highest_NQR_line_MHz": 1.91}, "Cl1": {"Vzz_1e21_V_per_m2": -0.75, "asymmetry": 0.73, "Vzz_axis": "along c", "isotope": "35Cl", "quadrupole_coupling_size_MHz": 1.48, "highest_NQR_line_MHz": 0.801}, "Cl2": {"Vzz_1e21_V_per_m2": 0.73, "asymmetry": 0.97, "Vzz_axis": "at 42° to its shortest bond (to Rb)", "isotope": "35Cl", "quadrupole_coupling_size_MHz": 1.44, "highest_NQR_line_MHz": 0.827}, "F": {"Vzz_1e21_V_per_m2": 0.42, "asymmetry": 0.04}}}, "structure": {"cell": {"a": 8.96, "b": 12.643, "c": 4.473}, "sites": [["Rb", "4g", 0.2257, 0, 0], ["Rb", "4j", 0, 0.2327, 0.5], ["Cl", "2c", 0.5, 0, 0.5], ["Cl", "4e", 0.25, 0.25, 0], ["F", "2d", 0, 0, 0.5]], "relaxed_in": "r²SCAN+rVV10", "starting_structure": "a calculated one from the Alexandria database"}, "ground_state": {"method": "r²SCAN+rVV10", "program": "dft", "energy_above_hull_meV_per_atom": 46, "magnetic_order": "none"}, "notes_on_the_results": {"notes": ["By Löwdin's projections, Cl1's p orbital along the axis of Vzz holds 1.94 electrons, and the two across it 1.93 each on average; Cl2's p orbital along the axis of Vzz holds 1.93 electrons, and the two across it 1.94 each on average. These counts move charge from anions to cations, so they compare only between sites with like neighbours, and to about 0.03 electron. In our tests an imbalance of under 0.2 electron followed the gradient poorly.", "Where the asymmetry is near 1, Vzz's sign and axis say little."]}, "run_times": {"this_property": ["r²SCAN+rVV10 single point with electric field gradients (8 atoms, 144 k-points): 19 s on 4 vCPUs (Intel Xeon).", "r²SCAN+rVV10 single point (8 atoms, 144 k-points): 25 s on 4 vCPUs (Intel Xeon).", "Together these used 2.9 vCPU-minutes."]}}